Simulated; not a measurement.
{"formula": "LaMgAg", "space_group": "P-6m2", "property": "optical response and colour of a metal", "method": {"name": "r²SCAN", "program": "dft", "known_error": "In our tests on 21 metals, its reflectance near 633 nm missed the measured one by 4 percentage points in the median, but by 19 to 28 in copper, TiN and AuAl₂, and in an earlier test by 38 in VN."}, "notes": ["The spectrum is that of independent particles, without local fields or spin–orbit coupling. The free electrons' damping isn't calculated, but taken as 0.1 eV. The transitions between bands are smeared by 0.1 eV, and their lifetimes, which would smooth peaks and dips, are left out.", "A reflectance is a flat surface's at normal incidence, and the colour is that of its mirror reflection in daylight. They and ε are means over polarisations. The film is free-standing and has that mean ε, and the sunlight is AM1.5G. The sphere is far smaller than the wavelength, and a value for a range is a mean over photon energy. The dip is the lowest clear local minimum from 390 to 750 nm, and its place is only rough.", "r²SCAN puts the filled d bands of Ag too high, so any transitions from them begin too low, in a true metal by some tenths of an eV. r²SCAN misplaces the f levels of La, so the transitions from or to them are unreliable.", "The lowest plasmon is taken as the first energy at which ε₁ rises through zero with an ε₂ under 2, or under 5 if that zero is sharp. The strongest peak of energy loss can lie far higher. Over 8 eV ε₁ often grazes zero, so the plasmon can be many eV wide, and another zero could have counted. Its energy hasn't been tested against measurement."], "structure": {"cell": {"a": 5.032, "c": 3.54}, "sites": [["La", "1a", 0, 0, 0], ["Mg", "1d", "1/3", "2/3", 0.5], ["Ag", "1f", "2/3", "1/3", 0.5]], "relaxed_in": "r²SCAN", "starting_structure": "a calculated one from the Alexandria database"}, "values": {"unscreened_plasma_energy_of_free_electrons_eV": 3.26, "least_unscreened_plasma_energy_over_polarisations_eV": 3.2, "polarisation_of_plasmon_and_onset": "none, as they are those of the mean ε", "lowest_plasmon_eV": 10.47, "interband_onset_eV": null, "reflectance_percent": {"450 nm": 49, "550 nm": 67, "633 nm": 71, "650 nm": 72}, "permittivity_at_633_nm": {"ε1": -14, "ε2": 12}, "dip_in_reflectance": {"wavelength_nm": 450, "reflectance_percent": 49}, "interband_ε2": {"0.5 eV": 94, "0.75 eV": 70, "1 eV": 53, "1.25 eV": 35, "1.5 eV": 33, "2 eV": 11, "3 eV": 9.1, "5 eV": 5.3}, "plasmonic_quality_−ε1/ε2_at_633_nm": 1.1, "colour_CIELAB": {"L*": 85, "a*": -1, "b*": 14, "C*": 14}, "sunlight_absorbed_by_an_opaque_piece_percent": 32, "daylight_through_a_10_nm_film_percent": 37, "width_of_hyperbolic_range_eV": 0.0, "absorption_of_a_small_sphere_in_water_um2_per_um3": {"400 to 700 nm": 27, "700 to 1350 nm": 3.9}, "mean_interband_ε2_from_800_to_2500_nm": 54}, "ground_state": {"method": "r²SCAN", "program": "dft", "energy_above_hull_meV_per_atom": 78, "magnetic_order": "none"}, "notes_on_the_results": {"notes": ["The free electrons' plasma energy is 3.26 eV (3.3 across c and 3.2 along c). The mean ε₁ first rises through zero at 0.32 eV, but with an ε₂ of 104 that is too damped to count as a plasmon. The lowest zero that is sharp, or has little loss, is the plasmon at 10.47 eV. By axis, the lowest plasmons are: 4.06 eV (a zero at 0.36 eV is too damped) across c and none under 8 eV (a zero at 0.29 eV is too damped) along c.", "Up to 8 eV, the mean ε₂ of the transitions between bands has local peaks of 94 at 0.5 eV, 9.8 at 2.9 eV and 6.2 at 5.3 eV. It is already over 1 at 0.3 eV, the lowest energy that is looked at, so no onset is given. A clear window, in which it stays under 1 just above the plasmon, is looked for only where the plasmon lies under 5 eV.", "At 633 nm, by axis, ε is −9.4 + 10i across c and −22 + 15i along c. Depending on the polarisation, it reflects 66% across c and 81% along c, a contrast of 14 points by the unrounded values.", "Between 0.5 and 5 eV, a small sphere of it in water absorbs with its most prominent peak at 4.42 eV, where its cross-section for each volume is 99 μm² per μm³ and ε is −3.3 + 2.3i for the polarisation that absorbs most. The sphere's plasmon needs ε₁ near −3.5 and a small ε₂.", "From 4.07 eV to 5.32 eV, ε₁ is negative for one polarisation and positive for another, and that is the widest of several such stretches. But to count as hyperbolic it has to be larger in size than ε₂ in both, and no such range is 0.05 eV wide. Within that stretch it comes nearest at 4.80 eV, where ε is 2.4 + 4.9i across c and −1.8 + 2.8i along c.", "The remaining notes are on the crystal's structure and ground state.", "The crystal lies 78 meV per atom above another structure of this formula, one from the Materials Project in space group P-62m."]}, "run_times": {"this_property": ["r²SCAN single point with independent-particle optics (3 atoms, 972 k-points, 56 bands, k·p interpolation between the k-points): 52 s on 4 vCPUs (Intel Xeon)."]}}